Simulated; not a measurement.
{"formula": "CuMnInSe3", "space_group": "Cm", "property": "orbital make-up of the electronic states", "method": {"name": "r²SCAN+rVV10, with Löwdin's projections of the states", "program": "our DFT code", "known_error": "In our tests on 61 crystals, our DFT code and VASP agreed within 0.05 eV on a centre and 1 point on a share nine times in ten, but another choice of orbitals often changes a share by 10 to 60% of itself, and typically moves a centre by 0.1 eV, or by 0.3 for an early metal's d and 0.7 for a metal's p."}, "notes": ["Our DFT code projects the states on free atoms' orbitals, made orthogonal by Löwdin's method, and our own script averages over energy, so counts and shares are approximate.", "A shell's centre is the mean energy of the middle 80% of its filled states, over all its element's atoms, and its marks are the means around their 10% and 90% points. Its count includes its share of the bonds, so a formally empty shell has one too.", "Energies are from the valence-band top, and states are counted down to −12 eV, or −17 for In 5s, In 5p and Se 4p. A shell may have gaps between its marks, so its centre is a mean and needn't be a level. Weight in a distant band can pull a mark far out, and the centre too.", "The shares of the highest filled and the lowest empty state are means over any states that are degenerate with them. Those within 0.3 eV can differ, since a flatter band nearby can outweigh that state.", "These states are calculated without spin–orbit coupling, which would split In 5p and Se 4p.", "The remaining notes are on the crystal's structure and ground state.", "Without a U, the gap in r²SCAN+rVV10 of a compound with moments on an open d shell can be several times too narrow.", "r²SCAN+rVV10 can choose the wrong magnetic order, or give one to a crystal that really has none."], "caution": "Some of these results are doubtful; see the notes after them.", "values": {"filled_shells": {"Cu 3d": {"electrons_per_atom": 9.8, "centre_eV": -1.64, "lower_mark_eV": -3.4, "upper_mark_eV": -0.6}, "Mn 3d": {"electrons_per_atom": 5.3, "centre_eV": -3.23, "lower_mark_eV": -4.5, "upper_mark_eV": -1.6}, "In 5s": {"electrons_per_atom": 1.0, "centre_eV": -6.78, "lower_mark_eV": -13.2, "upper_mark_eV": -3.3}, "In 5p": {"electrons_per_atom": 1.6, "centre_eV": null, "lower_mark_eV": null, "upper_mark_eV": -1.8}, "Se 4p": {"electrons_per_atom": 4.8, "centre_eV": -3.52, "lower_mark_eV": -5.5, "upper_mark_eV": -1.0}}, "shares_within_0.3_eV_of_the_valence_band_top_percent": {"Cu 3d": 45, "Se 4p": 43, "Mn 3d": 8, "In 5p": 1, "the rest": 3}, "shares_within_0.3_eV_of_the_conduction_band_bottom_percent": {"In 5s": 26, "Se 4p": 22, "Mn 3d": 5, "Cu 3d": 2, "In 5p": 2, "the rest": 43}, "shares_of_the_highest_filled_state_percent": {"Se 4p": 45, "Cu 3d": 42, "Mn 3d": 10, "the rest": 2}, "shares_of_the_lowest_empty_state_percent": {"In 5s": 28, "Se 4p": 16, "In 5p": 1, "Cu 3d": 1, "Mn 3d": 1, "the rest": 53}}, "structure": {"cell": {"a": 13.602, "b": 4.104, "c": 5.775, "beta": 115.13}, "sites": [["Cu", "2a", 0, 0, 0], ["Mn", "2a", 0.3407, 0, 0.3521], ["In", "2a", 0.6657, 0, 0.6893], ["Se", "2a", 0.1631, 0, 0.402], ["Se", "2a", 0.4975, 0, 0.7837], ["Se", "2a", 0.8455, 0, 0.1049]], "relaxed_in": "r²SCAN+rVV10", "starting_structure": "a calculated one, made by putting other elements into a structure from the Materials Project or the Crystallography Open Database and relaxing it with the learned potential PET-OMat"}, "ground_state": {"method": "r²SCAN+rVV10", "program": "our DFT code", "energy_above_hull_meV_per_atom": 24, "magnetic_order": "antiferromagnetic"}, "notes_on_the_results": {"notes": ["Part of In 5p lies far down, among the s bands, which pull its lower mark down to −13.6 eV, and can pull its centre too, which comes out at −6.09 eV, so neither is given as a value.", "The rest of the states lies in shells that aren't named, such as most elements' outer s, or in no orbital, as between the atoms. At the conduction-band bottom it is so large that the named shells are a poor description. Most metals' empty p shells aren't projected on, so their neighbours' counts and shares take in part of that weight."]}, "run_times": {"this_property": ["Our DFT code, r²SCAN+rVV10 single point with density of states (12 atoms, 120 k-points, 693-point k-mesh for the density of states, spin-polarised): 2.2 min on 16 vCPUs (AMD EPYC)."]}}